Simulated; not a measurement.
{"formula": "AlAs", "space_group": "F-43m", "property": "the gap's shift by zero-point motion and by warming, and its slope", "method": {"name": "the gap with temperature, starting from the crystal as relaxed in r²SCAN", "program": "VASP 6.6.1; our DFT code; the learned potential PET-OMAD; the learned potential PET-MAD", "settings": {"functional": "r2SCAN"}, "run_in": "r²SCAN", "by_quantity": ["band gap: r²SCAN's gap plus its shift to 300 K, by r²SCAN's harmonic phonons, and in part a learned potential's expansion of a structure that it relaxed and DFT didn't", "slope of the gap with temperature, zero-point shift of the gap: r²SCAN's harmonic phonons, and in part a learned potential's expansion of a structure that it relaxed and DFT didn't"], "in_general": "Second-order perturbation theory (Allen, Heine and Cardona, non-adiabatic) shifts the ground state's band edges by PBEsol's or r²SCAN's harmonic phonons, corrected for long polar waves. Thermal expansion comes from a learned potential, which relaxes the crystal itself, and its effect from the ground state's method. Anharmonicity, spin–orbit coupling and excitons are omitted. PBE's zero-point shifts mostly lie within 25% of measured ones (Miglio and others, 2020), and slopes are usually too gentle. A run that names no functional takes r²SCAN where the tool allows that for the crystal, and otherwise PBEsol. In our tests on 15 crystals, r²SCAN's zero-point shifts were 40% over measured ones at the median. PBEsol's shifts are ABINIT's or Quantum ESPRESSO 7.5's, with our own pseudopotentials. r²SCAN's are VASP's, from displaced supercells. Our scripts join the sums and work out α, the expansion, supercells' force constants and, outside ABINIT, the longest waves."}, "caution": "Some of these results are doubtful; see the notes after them.", "values": {"zero-point_shift_of_the_gap_with_r²SCAN's_phonons_in_meV": -74, "shift_of_the_gap_at_300_K_from_the_static_crystal's_with_r²SCAN's_phonons_in_meV": -148, "change_of_the_gap_with_temperature_near_300_K_with_r²SCAN's_phonons_in_meV/K": -0.366, "change_of_the_gap_with_temperature_near_300_K_at_a_fixed_lattice_with_r²SCAN's_phonons_in_meV/K": -0.382, "zero-point_shift_of_the_gap_at_a_fixed_lattice_with_r²SCAN's_phonons_in_meV": -81, "shift_of_the_gap_at_300_K_at_a_fixed_lattice_with_r²SCAN's_phonons_in_meV": -156, "band_gap_at_300_K_with_r²SCAN's_phonons_in_eV": 1.66, "Fröhlich_coupling_α_of_the_more_strongly_coupled_carrier_with_r²SCAN's_phonons": 0.3}, "structure": {"cell": {"a": 5.678}, "sites": [["Al", "4a", 0, 0, 0], ["As", "4c", 0.25, 0.25, 0.25]], "relaxed_in": "r²SCAN", "starting_structure": "a measured one from the Crystallography Open Database"}, "notes_on_the_results": {"notes": ["The gap with temperature, by the non-adiabatic theory of Allen, Heine and Cardona in VASP, with r²SCAN's electrons and harmonic phonons in the ground state's own cell. Between the ground state's band edges this calculation has a gap of 1.81 eV.", "At a fixed lattice, zero-point motion moves the valence edge (at Γ) by +44 meV and the conduction edge (at X) by −36, and so the gap by −81. At 300 K these are +90, −66 and −156 meV.", "For comparison, the long-range field of polar phonons alone would bind a hole by 15 meV (α = 0.3, with ⟨√m⟩² = 0.6 electron masses), and an electron by 11 meV (α = 0.23, with ⟨√m⟩² = 0.34 electron masses). That is Fröhlich's αħω, with ε∞ = 8.2, ε₀ = 10.2 and a mean polar phonon of 50 meV. The Born charges and ε∞ are by perturbation theory in our DFT code, with r²SCAN.", "The phonons' mean energy is 30 meV. The atoms' root mean square displacements along one axis at 0 and 300 K are, in pm: Al 5.2 and 9.1; As 4.1 and 8.6.", "The thermal expansion is by the quasi-harmonic approximation to first order, in the learned potential PET-OMAD, on a structure that the potential relaxed and DFT didn't. Put on the ground state's own cell, it changes the volume by +0.46% at 0 K and +0.57% at 300 K. In r²SCAN that moves the gap by +7 and +8 meV, with a slope of +0.016 meV/K near 300 K. A second learned potential, PET-MAD, gives its own expansion, likewise of a structure that it relaxed, by which the gap in r²SCAN moves by +7 and +10 meV, with a slope of +0.021 meV/K. Such potentials' expansions are typically 10 to 20% off measurement.", "In all, the gap lies −74 meV from the static crystal's at 0 K, and −148 meV at 300 K. Near 300 K it changes by −0.366 meV/K: −0.382 by vibrations and +0.016 by expansion. With r²SCAN's static gap of 1.81 eV, that leaves 1.66 eV at 300 K.", "The phonons were calculated in one supercell, of 54 atoms and with one wave vector for its electrons, and interpolated to a mesh of 28×28×28, with a correction for longer polar waves. Halving that mesh moves the shifts at 0 and 300 K by 3 and 0 meV, and the slope by 0.01 meV/K. The interpolation has the atoms' dipoles but not their quadrupoles, which overstates the piezoelectric coupling to sound, and can steepen the gap's fall by a few hundredths of a meV/K."], "on_the_method": {"caveats": ["A second learned potential, PET-MAD, gives its own expansion, likewise of a structure that it relaxed, by which the gap in r²SCAN moves by +7 and +10 meV, with a slope of +0.021 meV/K. Such potentials' expansions are typically 10 to 20% off measurement."]}}, "run_times": {"this_calculation": ["Our DFT code, r²SCAN single point, 8 runs (2 atoms): from 1 s (7×7×7 k-mesh) to 8 s (9×9×9 k-mesh) on 4 vCPUs (Intel Xeon), summing to 50 s.", "Our DFT code, r²SCAN DFPT permittivity and Born charges with their ground state (2 atoms, 7×7×7 k-mesh, 8×8×8 k-mesh for the field's response in a reduced basis): 14 s on 4 vCPUs (Intel Xeon).", "The learned potential PET-OMAD, relaxation, and quasi-harmonic phonons in supercells (2-atom unit cell): 17 s on 4 vCPUs (AMD EPYC).", "Our DFT code, r²SCAN single point with band energies, 7 runs (2 atoms, 6×6×6 k-mesh, bands at 33 k-points): 2 to 4 s each on 4 vCPUs (Intel Xeon), summing to 17 s.", "The learned potential PET-MAD, relaxation, and quasi-harmonic phonons in supercells (2-atom unit cell): 24 s on 4 vCPUs (AMD EPYC)."]}}